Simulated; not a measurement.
{"formula": "CsRbGeOSeS", "space_group": "C2/m", "property": "orbital make-up of the electronic states", "method": {"name": "r²SCAN+rVV10, with Löwdin's projections of the states", "program": "our DFT code", "known_error": "In our tests on 61 crystals, our DFT code and VASP agreed within 0.05 eV on a centre and 1 point on a share nine times in ten, but another choice of orbitals often changes a share by 10 to 60% of itself, and typically moves a centre by 0.1 eV, or by 0.3 for an early metal's d and 0.7 for a metal's p."}, "notes": ["Our DFT code projects the states on free atoms' orbitals, made orthogonal by Löwdin's method, and our own script averages over energy, so counts and shares are approximate.", "A shell's centre is the mean energy of the middle 80% of its filled states, over all its element's atoms, and its marks are the means around their 10% and 90% points. Its count includes its share of the bonds, so a formally empty shell has one too.", "Energies are from the valence-band top, and states are counted down to −12 eV, or −17 for Cs 5p, Rb 4p and Ge 4s. A shell may have gaps between its marks, so its centre is a mean and needn't be a level. Weight in a distant band can pull a mark far out, and the centre too.", "The shares of the highest filled and the lowest empty state are means over any states that are degenerate with them. Those within 0.3 eV can differ, since a flatter band nearby can outweigh that state.", "The empty d shell of Cs isn't projected on, so the other atoms' shares take in part of that weight.", "These states are calculated without spin–orbit coupling, which would split Cs 5p, Rb 4p and Se 4p.", "The remaining notes are on the crystal's structure and ground state.", "The gap in r²SCAN+rVV10 is typically 20 to 30% too narrow, by our tests."], "caution": "Some of these results are doubtful; see the notes after them.", "values": {"filled_shells": {"Cs 5p": {"electrons_per_atom": 6.0, "centre_eV": -7.32, "lower_mark_eV": -7.5, "upper_mark_eV": -6.9}, "Rb 4p": {"electrons_per_atom": 6.0, "centre_eV": -10.08, "lower_mark_eV": -10.2, "upper_mark_eV": -10.0}, "Ge 4s": {"electrons_per_atom": 0.9, "centre_eV": -8.44, "lower_mark_eV": -12.4, "upper_mark_eV": -5.2}, "Ge 4p": {"electrons_per_atom": 1.6, "centre_eV": -4.58, "lower_mark_eV": -11.4, "upper_mark_eV": -1.5}, "O 2p": {"electrons_per_atom": 5.0, "centre_eV": -3.12, "lower_mark_eV": -6.4, "upper_mark_eV": -1.2}, "Se 4p": {"electrons_per_atom": 4.9, "centre_eV": -0.8, "lower_mark_eV": -3.5, "upper_mark_eV": -0.1}, "S 3p": {"electrons_per_atom": 4.9, "centre_eV": -1.02, "lower_mark_eV": -3.8, "upper_mark_eV": -0.2}}, "shares_within_0.3_eV_of_the_valence_band_top_percent": {"Se 4p": 61, "S 3p": 32, "O 2p": 3, "the rest": 4}, "shares_within_0.3_eV_of_the_conduction_band_bottom_percent": {"Ge 4s": 14, "Se 4p": 13, "S 3p": 8, "O 2p": 3, "Ge 4p": 1, "the rest": 61}, "shares_of_the_highest_filled_state_percent": {"Se 4p": 66, "S 3p": 27, "O 2p": 4, "the rest": 2}, "shares_of_the_lowest_empty_state_percent": {"Ge 4s": 12, "Se 4p": 11, "S 3p": 6, "O 2p": 2, "Ge 4p": 1, "the rest": 69}}, "structure": {"cell": {"a": 14.338, "b": 6.925, "c": 9.666, "beta": 129.78}, "sites": [["Cs", "4i", 0.0653, 0, 0.296], ["Rb", "4i", 0.3243, 0, 0.2162], ["Ge", "4i", 0.3936, 0, 0.8334], ["O", "4g", 0, 0.3163, 0], ["Se", "4i", 0.2124, 0, 0.7782], ["S", "4i", 0.3865, 0, 0.6042]], "relaxed_in": "r²SCAN+rVV10", "starting_structure": "a calculated one from the Open Quantum Materials Database"}, "ground_state": {"method": "r²SCAN+rVV10", "program": "our DFT code", "energy_above_hull_meV_per_atom": 21, "magnetic_order": "none"}, "notes_on_the_results": {"notes": ["What a shell has below the lowest energy that is counted, as in the 2s bands of N, O and F, is left out, so its count can be short. That limit may run through a band here, so the marks and centres of Ge 4p may depend on it.", "The highest energy at which Cs 5p holds most of the states is −6.86 eV, and the next band begins 0.55 eV above that. The highest energy at which Rb 4p holds most of the states is −9.91 eV, and the next band begins 2.15 eV above that.", "The rest of the states lies in shells that aren't named, such as most elements' outer s, or in no orbital, as between the atoms. At the conduction-band bottom it is so large that the named shells are a poor description. Most metals' empty p shells aren't projected on, so their neighbours' counts and shares take in part of that weight."]}, "run_times": {"this_property": ["Our DFT code, r²SCAN+rVV10 single point with density of states (12 atoms, 5×5×5 k-mesh, 10×10×10 k-mesh for the density of states): 74 s on 16 vCPUs (Intel Xeon)."]}}